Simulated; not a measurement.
{"formula": "Cu2ZnSnSe4", "space_group": "I-4", "property": "Pockels effect", "method": {"name": "r²SCAN perturbation theory for χ⁽²⁾, the Raman tensors, the Born charges and the vibrations at Γ, in a clamped cell at 0 K and at low optical frequency", "program": "The DFT code, with our own scripts for combining those by Veithen, Gonze and Ghosez's formula", "known_error": "The error of these figures isn't known, since our tests against measurement counted no such run."}, "notes": ["The remaining notes are on the crystal's structure and ground state.", "r²SCAN puts Cu's and Ag's filled d levels too high, so such a compound's gap is typically 0.6 to 1.1 eV too narrow, and can close."], "caution": "Some of these results are doubtful; see the notes after them.", "structure": {"cell": {"a": 5.7, "c": 11.378}, "sites": [["Cu", "2a", 0, 0, 0], ["Cu", "2c", 0, 0.5, 0.25], ["Zn", "2b", 0, 0, 0.5], ["Sn", "2d", 0, 0.5, 0.75], ["Se", "8g", 0.2333, 0.259, 0.1201]], "relaxed_in": "r²SCAN", "starting_structure": "a calculated one from the Materials Project"}, "values": {"largest_r_pm_per_V": null, "largest_n3r_pm_per_V": null, "largest_n3r_over_the_permittivity_along_the_field_pm_per_V": null}, "ground_state": {"method": "r²SCAN", "program": "dft", "energy_above_hull_meV_per_atom": 6, "magnetic_order": "none"}, "notes_on_the_results": {"notes": ["This run failed a check, so its figures are only in these notes, as calculated, and aren't given as values. In r²SCAN the gap is only 0.08 eV, which is too small for us to rely on a response of third order. In r²SCAN the least direct gap is only 0.08 eV, which is too small for us to rely on a response of third order. The program's own bound on the numerical error of its third-order response, in r²SCAN, stayed over a quarter of the largest entry on the meshes that were tried. In r²SCAN the gap is only 0.08 eV, which is too small for us to rely on the response to a field. The response to a field didn't converge with the k-points. The DFT code puts the error of ε∞ at 26.", "The electrons' response keeps r²SCAN's own gap, which is about 0.1 eV on its k-mesh, though a mesh can miss the band edges. The cell is clamped, as above its acoustic resonances, so the part that a piezoelectric strain adds is left out.", "r in pm/V, with its electrons' and its ions' parts in brackets, and x, y and z along a, b and c: r₄₁ = −7.40 (−6.82, −0.58), r₆₃ = −6.26 (−5.76, −0.49), r₅₁ = +0.94 (+0.47, +0.46), r₁₃ = +0.54 (+0.40, +0.14), and symmetry gives the rest.", "The largest coefficient for any polarisation of the light and direction of the field is 8.22 pm/V, for light polarised at θ = 51° from z and φ = −43° from x, and a field at θ = 62° from z and φ = −40° from x. The clamped permittivity along that field is 16.4.", "Of that coefficient, taken as positive, the electrons give +7.53 pm/V and the ions +0.69. The ions' largest parts come from the vibrations at 182 cm⁻¹ (+0.75 pm/V, with its kinetic energy 59% on Se and 35% on Cu), 178 cm⁻¹ (+0.68 pm/V, with 52% on Se and 37% on Cu) and 218 cm⁻¹ (−0.39 pm/V, with 58% on Se and 41% on Sn).", "The electrons' refractive index n at low frequency is 3.684 for light polarised across c and 3.388 along it. A field E changes the refractive index n by −n³rE/2.", "The product n³r reaches 375 pm/V, for about the same light and field as r.", "The ratio of n³r to the clamped permittivity along the field reaches 22.9 pm/V, for about the same light and field as r.", "The k-points, the basis and the real-space grids leave an error of up to about 419% of the largest entry of χ⁽²⁾ or of the Raman tensors. That is the program's own bound, whose part from the k-points was 2 to 25 times the true error in our tests. Where copper's 3d shell is filled, it lies too high in r²SCAN, which tends to make the gap far too narrow, so the electrons' response may be several times too large.", "Spin–orbit coupling, which this response leaves out, closes the crystal's calculated gap, and if it closes the real one these values don't hold."]}, "run_times": {"this_property": ["r²SCAN DFPT Raman tensors and χ⁽²⁾ with their ground state, 2 runs (8 atoms, 8×8×8 k-mesh for the field's response in a reduced basis): 13 min (6×6×6 k-mesh) and 24 min (4×4×4 k-mesh) on 16 vCPUs.", "r²SCAN DFPT Γ-point phonons, permittivity and Born charges with their ground state (8 atoms, 200 k-points, 800-point k-mesh for the field's response in a reduced basis): 24 min on 16 vCPUs (AMD EPYC).", "r²SCAN DFPT permittivity and Born charges with their ground state (8 atoms, 864 k-points, 2,304-point k-mesh for the field's response in a reduced basis): 8.6 min on 32 vCPUs (AMD EPYC).", "Together these used 21 vCPU-hours."]}}